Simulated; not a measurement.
{"formula": "NdCoSi", "space_group": "P4/nmm", "property": "magnetic ground state among collinear orders", "method": {"name": "r²SCAN", "program": "our DFT code", "known_error": "On metals of V to Ni other than oxides and halides in our tests, it told rightly whether a magnet has a net moment or is an antiferromagnet in 82 of 96, made strong magnets' net moments 14% too large on average, and gave moments to 13 of 22 that have no magnetic order. Its competing phases and elements may have used one too. Put on one zero, their energies agreed within 0.13 meV per atom in nine of ten, but about one magnetic run in fifty ended in another state."}, "notes": ["The moments are spins alone, and a site's is that within a sphere whose radius is about 0.4 of its atom's shortest bond.", "Nd is calculated as trivalent, with its 4f electrons held in the core, so their moment and levels are left out. Its PAW file is pslibrary's, regenerated with an added f projector that was set by agreement with VASP.", "r²SCAN can give a metal moments that are too large, or that the real one lacks, and can choose the wrong order."], "caution": "Some of these results are doubtful; see the notes after them.", "structure": {"origin_choice": 2, "cell": {"a": 4.033, "c": 7.024}, "sites": [["Nd", "2c", 0.25, 0.25, 0.31], ["Co", "2a", 0.75, 0.25, 0], ["Si", "2c", 0.25, 0.25, 0.8327]], "relaxed_in": "r²SCAN", "starting_structure": "a calculated one from the Materials Project"}, "values": {"magnetic_order_without_4f_moments": "antiferromagnetic", "kind_of_order_is_decided_in_this_method": true, "net_moment_without_4f_moments_μB_per_formula_unit": 0.0, "site_moments_without_4f_moments_μB": {"Co": [0.87, -0.87]}, "list_of_orders": [{"order": "the ground state's order (spins opposed in half of the Co–Co pairs at 2.85 Å, all at 4.03 Å and none at 7.01 Å)", "energy_meV_per_magnetic_atom": -2.9}, {"order": "parallel spins (0.6 μB on Co)", "energy_meV_per_magnetic_atom": 0}, {"order": "spins opposed in half of the Co–Co pairs at 2.85 Å, all at 4.03 Å and all at 7.01 Å", "energy_meV_per_magnetic_atom": 0.5}, {"order": "spins opposed in none of the Co–Co pairs at 2.85 Å, none at 4.03 Å and all at 7.01 Å (0.6 μB on Co)", "energy_meV_per_magnetic_atom": 0.9}, {"order": "spins opposed in all of the Co–Co pairs at 2.85 Å, none at 4.03 Å and none at 7.01 Å (0.7 μB on Co)", "energy_meV_per_magnetic_atom": 69}]}, "measured": ["The measured magnetic order of its Nd atoms is antiferromagnetic, in ferromagnetic layers stacked + + − − along c, at 2 K, by neutron diffraction, on a powder (Welter et al., Journal of Alloys and Compounds, 1994). The calculation holds the 4f electrons of Nd in the core, and so leaves out their moments.", "The measured ordered moment of its Nd atoms is 2.08 μB, at 2 K, by neutron diffraction, on a powder (Welter et al., Journal of Alloys and Compounds, 1994). The calculation holds the 4f electrons of Nd in the core, and so leaves out their moments.", "A real order can be non-collinear, or repeat over a longer distance than any of the few arrangements that are calculated.", "An ordered moment that is measured by neutrons includes the orbital part, and in an antiferromagnet is lowered by zero-point fluctuations of the spins, while a calculated one is the spin within a sphere."], "ground_state": {"method": "r²SCAN", "program": "our DFT code", "energy_above_hull_meV_per_atom": 0}, "notes_on_the_results": {"notes": ["By their coarse meshes of k-points, the list's energies can be several meV off.", "Learned potentials relaxed some other structures of this formula and put them higher, and DFT didn't calculate them, so one may still be lower.", "Spins are opposed in half of the Co–Co pairs at 2.85 Å and in all at 4.03 Å. The spins form alternating (110) layers, 2.9 Å apart.", "This is the lowest state found from ten collinear starts. The list's distances and energies, per Co, are from rougher runs with fewer k-points, on the structure relaxed from parallel spins. With the two compared states relaxed and with the full k-points, this state lies 10.4 meV per Co below parallel spins. The list leaves out further states, from +13.6 up.", "In its magnetic order, a distortion strains the crystal by up to 0.9%, which is averaged out in the structure that is given."]}}